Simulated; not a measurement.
{"material": "CoAl on GaN(000-1)", "family": "contacts to nitride semiconductors", "design": {"semiconductor": "GaN", "face": "(000-1)", "contact": "CoAl"}, "name": "CoAl on GaN(000-1)", "semiconductor": "GaN", "semiconductor_face": "(000-1)", "contact": "CoAl", "contact_structure": "CsCl type", "contact_space_group": "Pm-3m", "spin": "none, so any magnetic order is left out", "terminating_element": null, "segregated_element": null, "method": "Periodic cells of alternating semiconductor and contact, each with two interfaces and its own orientation of the contact, which takes the strain. The learned potential PET-MAD chose each cell's endings and arrangement. Our DFT code then relaxed all but the semiconductor's middle in r²SCAN (PAW, 480 eV). A barrier joins r²SCAN's Fermi level to the bulk's HSE06 band edges through the electrostatic potential in that middle, with spin–orbit coupling in the valence edge. It is the named face's, and the interface energy is the mean of that face's and the opposite one's. The interface energy is against the bulk semiconductor and the strained contact, whose strain energy is the learned potential's, at the chemical potentials given, which are in the middle of any range that is left free, and against the pure element for any added atoms. That with no reservoir has each cell at the potentials that favour it least, of those that the two crystals allow. A relaxation has settled once its forces are under 0.12 eV/Å and the next step promises under 0.03 eV, or once they are under 0.35 eV/Å and two steps have gained under 0.03 eV.", "check_against_measurements": {"summary": "This method failed its comparison with measurements on such contacts. Against published electron barriers of 13 contacts on GaN and AlN, it was 1.16 eV off (root mean square), though studies of n-type and p-type layers differ by more than that among themselves. Within one study, the difference between two contacts was 1.00 eV off, which is worse than the 0.42 eV of predicting none. AlGaN₂, BN, most compounds and interface energies are unchecked. That comparison came before the search was made to favour stoichiometric faces, and a rerun of most of its cases was still worse than predicting none. The calculated gaps of GaN and AlN are 3.15 and 5.61 eV, against a measured 3.43 (Liu et al., MRS Proceedings) and 6.02 (Physical Review B 82, 075208, 2010). So these values are this method's, and aren't known to be a real contact's.", "properties": {}}, "notes": ["on this polar face the barrier is rough, as the potential's slope in the semiconductor's middle is followed in a straight line to the face", "every interface is clean and at 0 K; the search lets the outer 3 to 4 Å of each crystal mix, which for a reactive metal can take up most or all of the contact, as that may be only 11 Å thick", "the search is short and can miss the lowest arrangement, and the barriers have no image lowering or band bending", "the k-mesh is shifted to leave out the zone's centre, so states at a band's very edge aren't sampled; a negative barrier means that the Fermi level lies in the band, and its size is rough", "VASP supplied the band edges' small steps from the k-mesh to the true extrema, and the spin–orbit shift", "in choosing the cells, any more or less N than a stoichiometric face has was priced at whichever end of the semiconductor's range of chemical potentials favours it least", "the search could add or remove outer atoms, so the element that meets the contact needn't be the one that usually ends this face"], "caution": "Some of these results are doubtful; see the notes after them.", "electron_barrier_eV": 0.23, "hole_barrier_eV": 2.92, "hse06_band_gap_eV": 3.15, "interface_energy_J_per_m2": 0.84, "interface_energy_with_no_reservoir_J_per_m2": 1.81, "values_are": "means over the cells", "cells_without_a_result": 0, "barrier_standard_error_eV": 0.62, "barrier_standard_error_is": "from these cells' scatter", "chemical_potentials_against_the_elements_eV": {"Ga": -0.65, "N": -0.65, "Co": -0.54, "Al": -0.54}, "cells": [{"contact_face": "(100)", "contact_strains_percent": [-1.2, -2.2], "area_angstrom2": 61.6, "formula": "Al40Co32Ga55N64", "electron_barrier_eV": 0.85, "hole_barrier_eV": 2.3, "interface_energy_J_per_m2": 0.47, "rough_electron_barrier_at_the_opposite_face_eV": -0.33, "k_mesh": [6, 2, 1], "largest_force_eV_per_angstrom": 0.058, "relaxation_settled": true, "thickest_mixed_layer_angstrom": 0.6, "contact_atoms": 72, "contact_atoms_over_3.6_angstrom_from_the_semiconductors": 48, "structure_from_the_learned_potential": {"lattice_angstrom": [[4.783, 2.761, 0.0], [-7.971, 8.284, 0.0], [1.181, -4.6, 34.794]], "species": ["Al", "Al", "Al", "Al", "Al", "Al", "Al", "Al", "Co", "Co", "Co", "Co", "Co", "Co", "Co", "Co", "Al", "Al", "Al", "Al", "Al", "Al", "N", "N", "N", "N", "N", "N", "N", "N", "Al", "Al", "N", "N", "Ga", "Ga", "Ga", "N", "N", "Ga", "Ga", "N", "N", "Ga", "Ga", "N", "Ga", "Ga", "Ga", "Ga", "Ga", "Ga", "Ga", "N", "N", "N", "N", "N", "N", "N", "Ga", "Ga", "Ga", "Ga", "Ga", "Ga", "Ga", "N", "N", "N", "N", "N", "N", "N", "Ga", "Ga", "Ga", "Ga", "Ga", "Ga", "Ga", "N", "N", "N", "N", "N", "N", "N", "Ga", "Ga", "Ga", "Ga", "Ga", "Ga", "Ga", "N", "N", "N", "N", "N", "N", "N", "Ga", "Ga", "Ga", "Ga", "Ga", "Ga", "Ga", "N", "N", "N", "N", "N", "N", "N", "Ga", "Ga", "Ga", "Ga", "Ga", "Ga", "Ga", "N", "N", "N", "N", "N", "N", "N", "Ga", "Ga", "Ga", "Ga", "Ga", "Ga", "Al", "N", "N", "N", "N", "N", "N", "N", "Al", "Al", "Al", "Al", "Al", "Al", "Al", "Co", "Co", "Co", "Co", "Co", "Co", "Co", "Co", "Al", "Al", "Al", "Al", "Al", "Al", "Al", "Al", "Co", "Co", "Co", "Co", "Co", "Co", "Co", "Co", "Al", "Al", "Al", "Al", "Al", "Al", "Al", "Al", "Co", "Co", "Co", "Co", "Co", "Co", "Co", "Co"], "cartesian_positions_angstrom": [[-7.387, 7.932, -13.567], [1.584, 3.437, -13.567], [-0.807, 2.06, -13.565], [-4.993, 9.311, -13.564], [0.187, 5.85, -13.593], [-1.213, 8.275, -13.592], [-2.201, 4.473, -13.586], [-3.599, 6.895, -13.586], [3.467, 2.943, -12.183], [1.097, 1.526, -12.183], [2.067, 5.352, -12.211], [-5.488, 7.391, -12.21], [-4.106, 4.987, -12.26], [-0.302, 3.952, -12.199], [-3.101, 8.801, -12.198], [-1.702, 6.376, -12.225], [-2.222, 4.488, -10.624], [-3.598, 6.871, -10.623], [-4.983, 9.285, -10.582], [-0.824, 2.082, -10.582], [1.586, 3.443, -10.568], [-7.382, 7.93, -10.568], [3.444, 2.999, -10.055], [1.136, 1.475, -10.053], [2.042, 5.402, -10.086], [-5.456, 7.341, -10.084], [-4.109, 4.984, -10.223], [-0.286, 3.918, -10.076], [-3.122, 8.83, -10.077], [-1.713, 6.369, -10.103], [-1.205, 8.265, -10.599], [0.182, 5.863, -10.599], [-1.587, 8.257, -7.493], [-0.016, 5.536, -7.494], [-3.187, 9.146, -8.081], [-0.047, 3.706, -8.08], [-1.623, 6.422, -8.101], [-3.16, 10.989, -7.467], [1.564, 2.809, -7.465], [3.216, 3.59, -8.071], [1.533, 0.985, -8.071], [-1.574, 2.698, -7.464], [-4.823, 8.327, -7.465], [-3.169, 3.603, -8.088], [-4.837, 6.494, -8.09], [-3.222, 5.499, -7.511], [-4.788, 8.297, -5.485], [-3.193, 5.518, -5.51], [-1.587, 8.276, -5.497], [-1.585, 2.746, -5.485], [-0.003, 5.53, -5.496], [0.014, -0.015, -5.485], [1.589, 2.778, -5.483], [-6.381, 9.216, -4.885], [-4.782, 6.446, -4.898], [-3.181, 9.193, -4.886], [-3.184, 3.677, -4.897], [-1.601, 6.438, -4.894], [3.199, 3.668, -4.885], [-0.006, 3.691, -4.885], [-6.377, 9.204, -2.917], [-4.783, 6.443, -2.917], [-3.188, 9.204, -2.917], [-3.188, 3.682, -2.917], [-1.594, 6.443, -2.917], [3.188, 3.682, -2.917], [0.0, 3.682, -2.917], [-4.783, 8.284, -2.277], [-3.188, 5.522, -2.277], [-1.594, 8.284, -2.277], [-1.594, 2.761, -2.277], [0.0, 5.522, -2.277], [0.0, 0.0, -2.277], [1.594, 2.761, -2.277], [-4.783, 8.284, -0.32], [-3.188, 5.522, -0.32], [-1.594, 8.284, -0.32], [-1.594, 2.761, -0.32], [0.0, 5.522, -0.32], [0.0, 0.0, -0.32], [1.594, 2.761, -0.32], [-6.377, 9.204, 0.32], [-4.783, 6.443, 0.32], [-3.188, 9.204, 0.32], [-3.188, 3.682, 0.32], [-1.594, 6.443, 0.32], [3.188, 3.682, 0.32], [0.0, 3.682, 0.32], [-6.377, 9.204, 2.277], [-4.783, 6.443, 2.277], [-3.188, 9.204, 2.277], [-3.188, 3.682, 2.277], [-1.594, 6.443, 2.277], [3.188, 3.682, 2.277], [0.0, 3.682, 2.277], [-4.783, 8.284, 2.917], [-3.188, 5.522, 2.917], [-1.594, 8.284, 2.917], [-1.594, 2.761, 2.917], [0.0, 5.522, 2.917], [0.0, 0.0, 2.917], [1.594, 2.761, 2.917], [-4.783, 8.289, 4.859], [-3.186, 5.52, 4.865], [-1.592, 8.285, 4.859], [-1.594, 2.764, 4.866], [0.005, 5.521, 4.87], [-0.003, 0.008, 4.865], [1.594, 2.77, 4.87], [-6.378, 9.21, 5.503], [-4.781, 6.447, 5.498], [-3.186, 9.207, 5.498], [-3.184, 3.681, 5.528], [-1.592, 6.442, 5.503], [3.188, 3.69, 5.528], [-0.007, 3.68, 5.526], [-3.181, 9.206, 7.435], [-4.781, 6.455, 7.435], [-1.587, 6.439, 7.44], [1.591, 0.935, 7.44], [-0.025, 3.672, 7.475], [3.186, 3.7, 7.48], [-3.177, 3.676, 7.48], [-1.584, 8.279, 8.075], [-4.785, 8.302, 8.075], [-3.181, 11.04, 8.09], [-3.193, 5.538, 8.091], [0.001, 5.517, 8.099], [1.586, 2.771, 8.099], [-1.605, 2.759, 8.21], [-1.553, 8.261, 10.006], [-4.788, 8.341, 10.007], [-7.934, 8.255, 10.022], [-3.201, 5.579, 10.023], [0.013, 5.505, 10.035], [1.581, 2.791, 10.035], [-1.613, 2.755, 10.133], [-4.818, 6.517, 10.686], [-3.148, 9.147, 10.685], [-1.572, 6.42, 10.691], [1.58, 0.961, 10.691], [-3.196, 3.724, 10.696], [3.216, 3.662, 10.697], [-0.044, 3.662, 10.715], [-3.507, 4.171, 12.525], [3.448, 3.168, 12.527], [-5.089, 6.905, 12.555], [-2.948, 8.72, 12.554], [1.41, 1.181, 12.59], [-1.468, 6.167, 12.59], [-0.015, 3.682, 12.626], [-7.094, 7.656, 14.034], [-4.725, 9.024, 14.035], [-3.3, 6.607, 14.034], [-0.931, 7.976, 14.035], [-0.467, 1.796, 14.128], [-1.873, 4.231, 14.128], [0.416, 5.554, 14.128], [1.822, 3.116, 14.129], [2.365, 5.055, 15.435], [-5.208, 7.124, 15.469], [-2.818, 8.505, 15.469], [-3.815, 4.714, 15.474], [3.762, 2.634, 15.474], [1.375, 1.243, 15.521], [-1.431, 6.103, 15.52], [-0.028, 3.674, 15.555], [-7.1, 7.633, 16.951], [-0.531, 1.768, 16.967], [-1.93, 4.19, 16.968], [-3.32, 6.611, 16.952], [-4.702, 9.017, 16.95], [1.876, 3.158, 16.963], [0.477, 5.58, 16.965], [-0.923, 7.994, 16.952], [-2.814, 8.501, 18.366], [3.762, 2.631, 18.364], [2.363, 5.055, 18.368], [-3.817, 4.715, 18.37], [-5.208, 7.124, 18.366], [1.37, 1.254, 18.362], [-0.027, 3.675, 18.369], [-1.423, 6.092, 18.368], [-7.097, 7.635, 19.8], [-0.525, 1.772, 19.795], [-1.923, 4.196, 19.804], [-3.314, 6.608, 19.808], [-4.705, 9.016, 19.798], [1.868, 3.154, 19.79], [0.469, 5.578, 19.801], [-0.923, 7.988, 19.808]]}, "structure_relaxed_in_r2scan": {"lattice_angstrom": [[4.783, 2.761, 0.0], [-7.971, 8.284, 0.0], [1.181, -4.599, 34.78]], "species": ["Al", "Al", "Al", "Al", "Al", "Al", "Al", "Al", "Co", "Co", "Co", "Co", "Co", "Co", "Co", "Co", "Al", "Al", "Al", "Al", "Al", "Al", "N", "N", "N", "N", "N", "N", "N", "N", "Al", "Al", "N", "N", "Ga", "Ga", "Ga", "N", "N", "Ga", "Ga", "N", "N", "Ga", "Ga", "N", "Ga", "Ga", "Ga", "Ga", "Ga", "Ga", "Ga", "N", "N", "N", "N", "N", "N", "N", "Ga", "Ga", "Ga", "Ga", "Ga", "Ga", "Ga", "N", "N", "N", "N", "N", "N", "N", "Ga", "Ga", "Ga", "Ga", "Ga", "Ga", "Ga", "N", "N", "N", "N", "N", "N", "N", "Ga", "Ga", "Ga", "Ga", "Ga", "Ga", "Ga", "N", "N", "N", "N", "N", "N", "N", "Ga", "Ga", "Ga", "Ga", "Ga", "Ga", "Ga", "N", "N", "N", "N", "N", "N", "N", "Ga", "Ga", "Ga", "Ga", "Ga", "Ga", "Ga", "N", "N", "N", "N", "N", "N", "N", "Ga", "Ga", "Ga", "Ga", "Ga", "Ga", "Al", "N", "N", "N", "N", "N", "N", "N", "Al", "Al", "Al", "Al", "Al", "Al", "Al", "Co", "Co", "Co", "Co", "Co", "Co", "Co", "Co", "Al", "Al", "Al", "Al", "Al", "Al", "Al", "Al", "Co", "Co", "Co", "Co", "Co", "Co", "Co", "Co", "Al", "Al", "Al", "Al", "Al", "Al", "Al", "Al", "Co", "Co", "Co", "Co", "Co", "Co", "Co", "Co"], "cartesian_positions_angstrom": [[-7.39, 7.932, -13.551], [1.583, 3.436, -13.552], [-0.808, 2.058, -13.55], [-4.995, 9.311, -13.55], [0.186, 5.848, -13.589], [-1.215, 8.276, -13.588], [-2.201, 4.472, -13.584], [-3.601, 6.896, -13.584], [3.47, 2.935, -12.142], [1.091, 1.532, -12.142], [2.068, 5.348, -12.181], [-5.49, 7.395, -12.18], [-4.106, 4.988, -12.26], [-0.309, 3.961, -12.165], [-3.098, 8.792, -12.164], [-1.704, 6.376, -12.202], [-2.231, 4.5, -10.67], [-3.592, 6.856, -10.669], [-4.979, 9.266, -10.617], [-0.839, 2.095, -10.618], [1.585, 3.441, -10.598], [-7.384, 7.931, -10.597], [3.423, 3.062, -10.014], [1.178, 1.428, -10.014], [2.016, 5.447, -10.059], [-5.43, 7.3, -10.058], [-4.117, 4.982, -10.241], [-0.262, 3.885, -10.04], [-3.14, 8.871, -10.039], [-1.717, 6.369, -10.071], [-1.204, 8.257, -10.638], [0.175, 5.868, -10.639], [-1.59, 8.26, -7.482], [-0.017, 5.536, -7.482], [-3.191, 9.148, -8.089], [-0.049, 3.705, -8.089], [-1.626, 6.424, -8.108], [-3.16, 10.993, -7.446], [1.564, 2.811, -7.446], [3.216, 3.589, -8.092], [1.529, 0.989, -8.091], [-1.576, 2.701, -7.455], [-4.825, 8.33, -7.454], [-3.172, 3.59, -8.154], [-4.853, 6.502, -8.153], [-3.228, 5.5, -7.521], [-4.791, 8.295, -5.501], [-3.198, 5.516, -5.541], [-1.587, 8.277, -5.511], [-1.589, 2.748, -5.501], [-0.001, 5.532, -5.511], [0.012, -0.014, -5.492], [1.588, 2.778, -5.492], [-6.38, 9.216, -4.871], [-4.782, 6.445, -4.886], [-3.182, 9.193, -4.874], [-3.186, 3.681, -4.886], [-1.603, 6.438, -4.888], [3.197, 3.673, -4.871], [-0.006, 3.693, -4.874], [-6.377, 9.204, -2.917], [-4.783, 6.443, -2.917], [-3.188, 9.204, -2.917], [-3.188, 3.682, -2.917], [-1.594, 6.443, -2.917], [3.188, 3.682, -2.917], [0.0, 3.682, -2.917], [-4.783, 8.284, -2.277], [-3.188, 5.522, -2.277], [-1.594, 8.284, -2.277], [-1.594, 2.761, -2.277], [0.0, 5.522, -2.277], [0.0, 0.0, -2.277], [1.594, 2.761, -2.277], [-4.783, 8.284, -0.32], [-3.188, 5.522, -0.32], [-1.594, 8.284, -0.32], [-1.594, 2.761, -0.32], [0.0, 5.522, -0.32], [0.0, 0.0, -0.32], [1.594, 2.761, -0.32], [-6.377, 9.204, 0.32], [-4.783, 6.443, 0.32], [-3.188, 9.204, 0.32], [-3.188, 3.682, 0.32], [-1.594, 6.443, 0.32], [3.188, 3.682, 0.32], [0.0, 3.682, 0.32], [-6.377, 9.204, 2.277], [-4.783, 6.443, 2.277], [-3.188, 9.204, 2.277], [-3.188, 3.682, 2.277], [-1.594, 6.443, 2.277], [3.188, 3.682, 2.277], [0.0, 3.682, 2.277], [-4.783, 8.284, 2.917], [-3.188, 5.522, 2.917], [-1.594, 8.284, 2.917], [-1.594, 2.761, 2.917], [0.0, 5.522, 2.917], [0.0, 0.0, 2.917], [1.594, 2.761, 2.917], [-4.783, 8.288, 4.871], [-3.186, 5.519, 4.876], [-1.592, 8.284, 4.871], [-1.596, 2.762, 4.876], [0.005, 5.52, 4.882], [-0.004, 0.006, 4.876], [1.593, 2.769, 4.882], [-6.378, 9.21, 5.497], [-4.781, 6.447, 5.493], [-3.186, 9.207, 5.493], [-3.184, 3.68, 5.522], [-1.592, 6.442, 5.497], [3.188, 3.689, 5.522], [-0.008, 3.679, 5.52], [-3.18, 9.204, 7.446], [-4.781, 6.455, 7.446], [-1.586, 6.439, 7.451], [1.592, 0.934, 7.451], [-0.022, 3.672, 7.486], [3.188, 3.698, 7.491], [-3.178, 3.678, 7.491], [-1.582, 8.279, 8.068], [-4.784, 8.302, 8.067], [-3.179, 11.038, 8.083], [-3.193, 5.54, 8.083], [0.002, 5.518, 8.088], [1.588, 2.77, 8.088], [-1.604, 2.759, 8.202], [-1.552, 8.259, 10.017], [-4.787, 8.34, 10.017], [-7.931, 8.254, 10.033], [-3.198, 5.579, 10.033], [0.014, 5.504, 10.043], [1.581, 2.789, 10.043], [-1.609, 2.757, 10.146], [-4.816, 6.516, 10.675], [-3.146, 9.146, 10.675], [-1.568, 6.418, 10.68], [1.581, 0.962, 10.68], [-3.195, 3.725, 10.685], [3.218, 3.661, 10.686], [-0.037, 3.665, 10.702], [-3.498, 4.152, 12.531], [3.438, 3.184, 12.533], [-5.083, 6.898, 12.558], [-2.95, 8.726, 12.558], [1.417, 1.177, 12.592], [-1.467, 6.171, 12.592], [-0.006, 3.686, 12.627], [-7.097, 7.658, 14.014], [-4.727, 9.02, 14.017], [-3.299, 6.604, 14.015], [-0.936, 7.976, 14.016], [-0.465, 1.807, 14.105], [-1.863, 4.228, 14.105], [0.408, 5.545, 14.106], [1.811, 3.116, 14.108], [2.363, 5.054, 15.417], [-5.208, 7.12, 15.441], [-2.82, 8.508, 15.442], [-3.812, 4.705, 15.443], [3.756, 2.642, 15.443], [1.374, 1.243, 15.495], [-1.432, 6.103, 15.495], [-0.027, 3.675, 15.533], [-7.102, 7.633, 16.925], [-0.532, 1.768, 16.944], [-1.931, 4.193, 16.946], [-3.322, 6.61, 16.926], [-4.704, 9.016, 16.925], [1.873, 3.156, 16.944], [0.472, 5.583, 16.946], [-0.925, 7.995, 16.926], [-2.815, 8.5, 18.346], [3.761, 2.63, 18.343], [2.36, 5.056, 18.346], [-3.819, 4.716, 18.351], [-5.209, 7.123, 18.346], [1.369, 1.253, 18.343], [-0.029, 3.677, 18.35], [-1.426, 6.095, 18.35], [-7.098, 7.634, 19.788], [-0.527, 1.773, 19.78], [-1.927, 4.2, 19.793], [-3.317, 6.609, 19.8], [-4.705, 9.013, 19.788], [1.866, 3.154, 19.776], [0.464, 5.583, 19.792], [-0.926, 7.99, 19.8]]}}, {"contact_face": "(110)", "contact_strains_percent": [-0.2, -2.2], "area_angstrom2": 44.0, "formula": "Al29Co24Ga44N45", "electron_barrier_eV": -0.39, "hole_barrier_eV": 3.55, "interface_energy_J_per_m2": 1.2, "rough_electron_barrier_at_the_opposite_face_eV": 1.68, "k_mesh": [6, 4, 1], "largest_force_eV_per_angstrom": 0.115, "relaxation_settled": true, "thickest_mixed_layer_angstrom": 0.1, "contact_atoms": 53, "contact_atoms_over_3.6_angstrom_from_the_semiconductors": 40, "structure_from_the_learned_potential": {"lattice_angstrom": [[4.783, 2.761, 0.0], [-6.377, 5.523, 0.0], [4.35, -1.334, 37.589]], "species": ["Al", "Al", "Al", "Al", "Co", "Co", "Co", "Co", "Co", "Co", "Co", "Co", "Al", "Al", "Al", "Al", "Ga", "Ga", "Al", "Ga", "Ga", "N", "N", "N", "N", "N", "Ga", "Ga", "Ga", "Ga", "Ga", "N", "N", "N", "N", "N", "Ga", "Ga", "Ga", "Ga", "Ga", "N", "N", "N", "N", "N", "Ga", "Ga", "Ga", "Ga", "Ga", "N", "N", "N", "N", "N", "Ga", "Ga", "Ga", "Ga", "Ga", "N", "N", "N", "N", "N", "Ga", "Ga", "Ga", "Ga", "Ga", "N", "N", "N", "N", "N", "Ga", "Ga", "Ga", "Ga", "Ga", "N", "N", "N", "N", "N", "Ga", "Ga", "Ga", "Ga", "Ga", "N", "N", "N", "N", "N", "Ga", "Ga", "Ga", "Ga", "Ga", "N", "N", "N", "N", "N", "Al", "Al", "Al", "Al", "Co", "Co", "Co", "Co", "Al", "Al", "Al", "Al", "Al", "Al", "Al", "Al", "Co", "Co", "Co", "Co", "Al", "Al", "Al", "Al", "Co", "Co", "Co", "Co", "Al", "Al", "Al", "Al", "Co", "Co", "Co", "Co"], "cartesian_positions_angstrom": [[2.972, 3.267, -15.136], [-3.81, 3.952, -15.13], [0.551, 1.869, -15.127], [-1.434, 5.324, -15.126], [0.764, 4.288, -15.192], [-3.625, 6.373, -15.173], [-1.222, 7.738, -15.168], [-1.625, 2.918, -15.162], [1.763, 2.577, -13.235], [-0.217, 6.002, -13.211], [-2.621, 4.646, -13.128], [-0.627, 1.185, -13.112], [1.935, 4.967, -13.128], [-2.429, 7.048, -13.099], [-4.809, 5.68, -13.083], [-0.396, 3.618, -13.072], [1.606, 2.741, -10.83], [-3.148, 5.463, -10.736], [-0.02, 5.556, -10.721], [-0.014, 0.036, -10.69], [-1.585, 2.75, -10.638], [0.002, 3.731, -10.094], [-4.752, 6.424, -10.065], [-1.57, 6.445, -10.058], [-3.22, 3.631, -10.039], [3.174, 3.678, -10.019], [0.008, 3.684, -8.118], [1.602, 0.916, -8.11], [-1.595, 6.444, -8.1], [-3.194, 3.674, -8.084], [3.183, 3.673, -8.075], [-1.587, 2.762, -7.466], [-6.372, 5.522, -7.46], [-3.186, 5.518, -7.462], [1.586, 2.753, -7.462], [-0.006, 5.516, -7.459], [-3.187, 5.522, -5.507], [-1.591, 2.763, -5.509], [-0.001, 5.52, -5.506], [0.003, -0.001, -5.506], [1.592, 2.76, -5.507], [-4.782, 6.442, -4.871], [-3.189, 3.68, -4.873], [-1.594, 6.441, -4.871], [3.188, 3.681, -4.875], [0.0, 3.68, -4.869], [-4.783, 6.443, -2.917], [-3.188, 3.682, -2.917], [-1.594, 6.443, -2.917], [3.188, 3.682, -2.917], [0.0, 3.682, -2.917], [-3.188, 5.522, -2.277], [-1.594, 2.761, -2.277], [0.0, 5.522, -2.277], [0.0, 0.0, -2.277], [1.594, 2.761, -2.277], [-3.188, 5.522, -0.32], [-1.594, 2.761, -0.32], [0.0, 5.522, -0.32], [0.0, 0.0, -0.32], [1.594, 2.761, -0.32], [-4.783, 6.443, 0.32], [-3.188, 3.682, 0.32], [-1.594, 6.443, 0.32], [3.188, 3.682, 0.32], [0.0, 3.682, 0.32], [-4.783, 6.443, 2.277], [-3.188, 3.682, 2.277], [-1.594, 6.443, 2.277], [3.188, 3.682, 2.277], [0.0, 3.682, 2.277], [-3.188, 5.522, 2.917], [-1.594, 2.761, 2.917], [0.0, 5.522, 2.917], [0.0, 0.0, 2.917], [1.594, 2.761, 2.917], [-3.187, 5.519, 4.857], [-1.595, 2.77, 4.862], [0.004, 5.521, 4.862], [0.003, 0.005, 4.861], [1.59, 2.768, 4.857], [-4.773, 6.451, 5.507], [-3.19, 3.682, 5.536], [-1.594, 6.44, 5.501], [3.184, 3.687, 5.5], [-0.003, 3.684, 5.536], [-1.598, 6.43, 7.426], [3.172, 3.692, 7.426], [1.622, 0.941, 7.437], [-3.191, 3.679, 7.481], [-0.008, 3.687, 7.481], [0.008, 0.009, 8.005], [1.593, 2.775, 8.133], [-3.181, 5.522, 8.133], [-0.02, 5.539, 8.145], [-1.594, 2.742, 8.145], [0.029, 0.024, 9.881], [1.613, 2.802, 10.078], [-0.068, 5.608, 10.079], [-3.149, 5.529, 10.079], [-1.56, 2.669, 10.08], [1.579, 0.918, 10.66], [-3.173, 3.649, 10.721], [-0.027, 3.721, 10.72], [-1.667, 6.569, 10.797], [3.255, 3.565, 10.797], [3.901, 2.26, 12.273], [1.506, 0.881, 12.514], [-0.319, 4.088, 12.52], [-3.004, 3.217, 12.523], [2.749, 1.593, 14.317], [0.309, 0.185, 14.332], [0.736, 5.034, 14.368], [-1.655, 3.653, 14.369], [-1.453, 6.06, 14.373], [2.921, 4.005, 14.373], [0.548, 2.589, 14.482], [-3.867, 4.714, 14.482], [3.919, 2.271, 16.413], [-2.855, 2.964, 16.427], [1.529, 0.891, 16.412], [-0.462, 4.341, 16.427], [-0.67, 1.922, 16.432], [-2.648, 5.382, 16.431], [1.736, 3.312, 16.432], [-0.272, 6.754, 16.432], [2.924, 3.997, 18.436], [-3.853, 4.688, 18.43], [0.532, 2.615, 18.43], [-1.46, 6.068, 18.436], [-1.66, 3.652, 18.436], [2.725, 1.581, 18.429], [0.732, 5.032, 18.436], [0.332, 0.2, 18.429], [-2.856, 2.961, 20.44], [1.529, 0.89, 20.436], [-0.465, 4.341, 20.44], [3.918, 2.27, 20.434], [-2.656, 5.377, 20.432], [1.727, 3.306, 20.434], [-0.266, 6.757, 20.43], [-0.664, 1.926, 20.432]]}, "structure_relaxed_in_r2scan": {"lattice_angstrom": [[4.783, 2.761, 0.0], [-6.377, 5.523, 0.0], [4.363, -1.331, 37.591]], "species": ["Al", "Al", "Al", "Al", "Co", "Co", "Co", "Co", "Co", "Co", "Co", "Co", "Al", "Al", "Al", "Al", "Ga", "Ga", "Al", "Ga", "Ga", "N", "N", "N", "N", "N", "Ga", "Ga", "Ga", "Ga", "Ga", "N", "N", "N", "N", "N", "Ga", "Ga", "Ga", "Ga", "Ga", "N", "N", "N", "N", "N", "Ga", "Ga", "Ga", "Ga", "Ga", "N", "N", "N", "N", "N", "Ga", "Ga", "Ga", "Ga", "Ga", "N", "N", "N", "N", "N", "Ga", "Ga", "Ga", "Ga", "Ga", "N", "N", "N", "N", "N", "Ga", "Ga", "Ga", "Ga", "Ga", "N", "N", "N", "N", "N", "Ga", "Ga", "Ga", "Ga", "Ga", "N", "N", "N", "N", "N", "Ga", "Ga", "Ga", "Ga", "Ga", "N", "N", "N", "N", "N", "Al", "Al", "Al", "Al", "Co", "Co", "Co", "Co", "Al", "Al", "Al", "Al", "Al", "Al", "Al", "Al", "Co", "Co", "Co", "Co", "Al", "Al", "Al", "Al", "Co", "Co", "Co", "Co", "Al", "Al", "Al", "Al", "Co", "Co", "Co", "Co"], "cartesian_positions_angstrom": [[2.956, 3.265, -15.121], [-3.824, 3.949, -15.116], [0.541, 1.87, -15.112], [-1.444, 5.323, -15.11], [0.75, 4.288, -15.197], [-3.635, 6.365, -15.18], [-1.238, 7.741, -15.169], [-1.637, 2.914, -15.156], [1.758, 2.568, -13.222], [-0.233, 6.015, -13.19], [-2.634, 4.638, -13.116], [-0.64, 1.18, -13.095], [1.918, 4.96, -13.129], [-2.446, 7.046, -13.116], [-4.817, 5.683, -13.1], [-0.402, 3.618, -13.082], [1.609, 2.755, -10.83], [-3.151, 5.464, -10.751], [-0.012, 5.554, -10.722], [-0.02, 0.047, -10.715], [-1.582, 2.75, -10.653], [0.004, 3.737, -10.084], [-4.755, 6.431, -10.073], [-1.569, 6.447, -10.068], [-3.219, 3.634, -10.033], [3.176, 3.682, -10.008], [0.009, 3.688, -8.12], [1.604, 0.918, -8.121], [-1.592, 6.449, -8.113], [-3.187, 3.677, -8.088], [3.187, 3.678, -8.076], [-1.584, 2.766, -7.455], [-6.368, 5.523, -7.456], [-3.182, 5.524, -7.461], [1.589, 2.756, -7.459], [-0.002, 5.522, -7.453], [-3.186, 5.524, -5.513], [-1.589, 2.764, -5.509], [-0.0, 5.522, -5.509], [0.005, -0.001, -5.511], [1.592, 2.759, -5.512], [-4.78, 6.442, -4.863], [-3.187, 3.682, -4.865], [-1.593, 6.443, -4.862], [3.19, 3.681, -4.866], [0.003, 3.682, -4.86], [-4.783, 6.443, -2.917], [-3.188, 3.682, -2.917], [-1.594, 6.443, -2.917], [3.188, 3.682, -2.917], [0.0, 3.682, -2.917], [-3.188, 5.522, -2.277], [-1.594, 2.761, -2.277], [0.0, 5.522, -2.277], [0.0, 0.0, -2.277], [1.594, 2.761, -2.277], [-3.188, 5.522, -0.32], [-1.594, 2.761, -0.32], [0.0, 5.522, -0.32], [0.0, 0.0, -0.32], [1.594, 2.761, -0.32], [-4.783, 6.443, 0.32], [-3.188, 3.682, 0.32], [-1.594, 6.443, 0.32], [3.188, 3.682, 0.32], [0.0, 3.682, 0.32], [-4.783, 6.443, 2.277], [-3.188, 3.682, 2.277], [-1.594, 6.443, 2.277], [3.188, 3.682, 2.277], [0.0, 3.682, 2.277], [-3.188, 5.522, 2.917], [-1.594, 2.761, 2.917], [0.0, 5.522, 2.917], [0.0, 0.0, 2.917], [1.594, 2.761, 2.917], [-3.189, 5.517, 4.856], [-1.597, 2.768, 4.862], [0.003, 5.519, 4.862], [0.001, 0.002, 4.86], [1.587, 2.766, 4.856], [-4.775, 6.449, 5.504], [-3.191, 3.68, 5.534], [-1.595, 6.438, 5.499], [3.182, 3.686, 5.499], [-0.004, 3.684, 5.534], [-1.6, 6.429, 7.429], [3.17, 3.689, 7.429], [1.618, 0.938, 7.44], [-3.193, 3.677, 7.486], [-0.01, 3.686, 7.485], [0.006, 0.007, 8.003], [1.591, 2.772, 8.128], [-3.184, 5.519, 8.128], [-0.022, 5.537, 8.14], [-1.595, 2.74, 8.14], [0.031, 0.023, 9.89], [1.616, 2.8, 10.086], [-0.067, 5.606, 10.088], [-3.149, 5.53, 10.087], [-1.56, 2.669, 10.089], [1.583, 0.919, 10.653], [-3.171, 3.646, 10.718], [-0.027, 3.722, 10.718], [-1.663, 6.569, 10.783], [3.259, 3.567, 10.782], [3.906, 2.262, 12.29], [1.509, 0.879, 12.516], [-0.306, 4.084, 12.531], [-2.999, 3.225, 12.531], [2.753, 1.598, 14.302], [0.299, 0.179, 14.317], [0.735, 5.037, 14.354], [-1.654, 3.651, 14.355], [-1.454, 6.056, 14.382], [2.917, 4.008, 14.382], [0.552, 2.581, 14.492], [-3.872, 4.721, 14.491], [3.918, 2.27, 16.404], [-2.856, 2.965, 16.421], [1.528, 0.89, 16.41], [-0.462, 4.34, 16.422], [-0.673, 1.92, 16.416], [-2.647, 5.383, 16.415], [1.737, 3.312, 16.416], [-0.274, 6.753, 16.416], [2.924, 3.997, 18.442], [-3.853, 4.688, 18.434], [0.532, 2.615, 18.435], [-1.461, 6.068, 18.44], [-1.66, 3.652, 18.422], [2.724, 1.582, 18.415], [0.732, 5.032, 18.421], [0.332, 0.2, 18.414], [-2.855, 2.961, 20.444], [1.53, 0.892, 20.441], [-0.466, 4.341, 20.443], [3.918, 2.27, 20.44], [-2.657, 5.379, 20.433], [1.727, 3.306, 20.434], [-0.265, 6.757, 20.428], [-0.663, 1.926, 20.431]]}}], "notes_on_the_results": {"notes": ["in cell 1 one or more of the contact's atoms have at least four N neighbours, as in their nitride, which the mixed layer's thickness can miss; the barrier is that of this reacted interface", "in cell 1 the two interfaces together hold much more N than the semiconductor's formula gives, as the search could add and remove atoms; a real contact with less N to draw on could have another barrier", "at electron barriers under 0.29 eV the Fermi level is inside r²SCAN's own conduction band, whose electrons may hold the barrier up", "the search could add or remove atoms at the chemical potentials given, as if from a reservoir, and the interface energy includes what that gained; had the two crystals been their only source, with pure elements left over, the same cells would give 1.81 J/m², or less if those elements reacted in turn"]}, "run_times": ["structure search with the learned potential PET-MAD, 5 runs (109 to 191 atoms): 577 to 1,175 s each on 16 vCPUs (AMD EPYC).", "r²SCAN relaxation in our DFT code, 2 runs (142 to 191 atoms): 169 to 540 s each on 16 vCPUs (AMD EPYC).", "r²SCAN single point in our DFT code (191 atoms): 1,841 s on 16 vCPUs (AMD EPYC).", "r²SCAN single point in our DFT code (142 atoms): 236 s on 16 vCPUs (AMD EPYC)."]}